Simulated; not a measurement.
{"formula": "MoCrRh2", "space_group": "I4/mmm", "property": "magnetic moments under pressure", "method": {"name": "r²SCAN, from cells of slightly less and more volume with the shape and atoms relaxed, at 0 K", "program": "dft", "known_error": "In our tests of r²SCAN on three strongly magnetic metals, the net moment's fall with pressure was within 12% of the measured one in two of them, but three times too small in YFe₂, and in 29 crystals whose d ln m/d ln V was 1 or more, another meta-GGA found no magnetic order in half, and typically differed by a factor of two in the rest."}, "notes": ["The remaining notes are on the crystal's structure and ground state.", "r²SCAN puts the magnetic metals Cr, Fe and Co too low in energy beside many of their compounds, so one that has been made can seem unstable, most of all where that element is among its competing phases.", "r²SCAN can give a metal moments that are too large, or that the real one lacks, and can choose the wrong order."], "values": {"log_moment_slope_with_log_volume": 2.69, "hydrostatic_bulk_modulus_GPa": 225}, "structure": {"cell": {"a": 3.835, "c": 7.577}, "sites": [["Mo", "2a", 0, 0, 0], ["Cr", "2b", 0, 0, 0.5], ["Rh", "4d", 0, 0.5, 0.25]], "relaxed_in": "r²SCAN", "starting_structure": "a calculated one from the Alexandria database"}, "ground_state": {"method": "r²SCAN", "program": "dft", "energy_above_hull_meV_per_atom": 80, "magnetic_order": "antiferromagnetic"}, "notes_on_the_results": {"notes": ["With 2% less and more volume (steps of 0.02 in ln V), and the shape and atoms relaxed, in the same magnetic order, the pressure changes by +4.72 and −4.28 GPa, which is a bulk modulus of 225 GPa. Each 1% of volume changes a by 0.39% and c by 0.22%.", "The integral of the spin density's size, which is 0.91 μB per atom, changes by −5.50% when squeezed and by +5.25% when stretched, so d ln m/d ln V is 2.69."]}, "run_times": {"this_property": ["r²SCAN relaxation in a fixed cell, 5 runs (8 atoms, 810 k-points, spin-polarised, 1 step): 8 to 11 s each on 16 vCPUs, summing to 48 s."]}}